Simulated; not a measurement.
{"material": "amorphous SiO₂/largely crystalline HfO₂ with an oxide layer of 75% Sm and 25% Ti", "family": "dipole layers between amorphous silica and largely crystalline hafnia", "design": {"dopant": "Ti", "codopant": "Sm", "share": 75}, "added_cations_1e14_per_cm2": {"Sm": 5.44, "Ti": 1.81}, "method": "Learned potentials made this structure. NEP89 quenched the two films, and PET-MAD relaxed them, and then, with every mass set to 25 u, melted the middle of the stack at 5000 K, held it at 3200 K for 4.5 ps, cooled it to 1400 K in 9 ps and then to 100 K, and relaxed it. r²SCAN in our DFT code at 500 eV (PAW, Γ point, dipole correction) then relaxed it for up to 12 steps, towards 0.12 eV/Å. Atoms tagged 0 stayed where the potentials put them, and those tagged 2 moved as one body. The undoped stacks' and crystalline oxides' values were calculated beforehand in our DFT code, with the same PAW files. A threshold shift is the vacuum step of a blank, which is the same stack with a layer of HfO₂, less this stack's. The learned potential is poor for open 4f shells, so it melted Y in place of Sm, and only the DFT relaxation tells the two apart. There Sm is trivalent, with its 4f electrons held in the core, so their levels are left out of the gap.", "check_against_measurements": "This method missed its check: for six elements, differences between mean shifts were 0.32 V off, where 0.25 was allowed and predicting no change gives 0.44. That supports a large change's direction, and not its size. The other quantities are unchecked. No measured shift was compared for Sm. Measured with Ti alone, in other stacks: about +0.25 V for 1 nm of its oxide (Maeng et al., Applied Physics Letters 96, 082905, 2010).", "limits": "There is no silicon channel, gate metal or fixed charge, and the layer was put at the interface by hand. The potentials have no explicit long-range electrostatics. PET-MAD's energies favour large dipoles more than r²SCAN's do, so it probably exaggerates differences between layers. The slab's free faces can set its gap. The melt's height is fixed by an assumed volume for each oxide, which the added thickness mostly repeats.", "note": "This is one small glass. Its step scatters from glass to glass by 0.6 to 1.2 V, depending on the layer, so only the mean of many is a prediction. A state's shares are as our DFT code divides it among the atoms, and another division would give other shares.", "caution": "Some of these results are doubtful; see the notes after them.", "zero_of_the_shifts": "The blank only adds HfO₂ to HfO₂, which should shift nothing, yet its vacuum step lies 0.26 ± 0.05 V from that of the stack with no layer, for an unknown cause. So the zero of these shifts is unsure by about that much, and those from the blank were mostly more negative than the measured ones.", "threshold_shift_of_all_cells_V": {"mean": -0.375, "standard_error": 0.073, "cells": 128, "mean_from_the_stack_with_no_layer": -0.11}, "r2SCAN": {"vacuum_step_hafnia_less_silica_eV": -1.276, "slab_gap_eV": 3.539, "highest_filled_state_shares": {"Si": 0.02, "O": 0.96, "Hf": 0.01, "Sm": 0.01, "Ti": 0.01}, "lowest_empty_state_shares": {"Si": 0.0, "O": 0.21, "Hf": 0.04, "Sm": 0.01, "Ti": 0.73}, "threshold_shift_V": -0.507, "largest_force_left_eV_per_angstrom": 0.075, "dopants": {"Sm": {"effective_coordination_number": 5.24, "oxygen_bond_angstrom": 2.32, "share_of_its_oxygens_on_Si": 0.41, "share_of_its_oxygens_on_Hf": 0.7}, "Ti": {"effective_coordination_number": 4.24, "oxygen_bond_angstrom": 1.875, "share_of_its_oxygens_on_Si": 0.3, "share_of_its_oxygens_on_Hf": 0.7}}, "Si_O_Si_bridges": 41, "oxygens_on_one_Si": 15, "O_O_bonds": 0}, "structure_from_the_learned_potentials": {"cell_angstrom": [10.5, 10.5, 29.0], "elements": "Si Si Si O O Si O Si O O O O O Si O Si O Si O O O Si O O Si O O O O O Si Si Si O Si Si O Si O O O O Si O Si O O O O O Si Si O O O Si Si O O O Si O O Si O O O O O O O O O O Hf O Hf Hf Hf O O Hf O O O O O O Hf Hf O Hf Hf O O Hf Hf O O Hf Hf Hf O O O Hf O Hf O Hf Hf O O O O O Hf O O Hf O O O O O O O O O O Hf O O O O O Hf O O Hf O O O Hf Sm O Sm Sm Ti Ti O O O O Sm O O O O O O O Sm Sm O", "tags": "011111111000010101011101111100100011001111100111110000000001000010010111211122221121122112212122121221212111221211121122111121211211222121222221111111111111111111111", "positions_angstrom": [[6.223, 4.49, 6.381], [6.401, 3.852, 9.565], [8.841, 2.457, 10.89], [3.182, 2.501, 12.066], [6.236, 1.038, 14.957], [1.86, 5.948, 9.877], [1.088, 4.968, 8.914], [9.49, 3.618, 13.786], [9.752, 5.208, 13.955], [4.187, 0.811, 5.73], [7.568, 8.087, 5.832], [6.368, 3.982, 7.908], [7.666, 4.291, 5.633], [3.244, 8.947, 12.199], [9.73, 7.758, 7.313], [4.532, 2.234, 11.188], [4.166, 2.169, 7.924], [6.23, 9.076, 11.847], [9.373, 4.705, 7.567], [7.484, 2.711, 9.998], [2.548, 9.276, 10.763], [0.121, 0.814, 19.121], [4.89, 8.663, 6.185], [1.398, 4.446, 16.21], [8.46, 6.57, 14.225], [6.782, 5.183, 10.498], [6.238, 7.474, 11.662], [2.489, 5.089, 13.563], [3.679, 10.112, 8.024], [10.27, 10.38, 7.04], [6.917, 9.463, 8.81], [9.988, 9.17, 8.054], [6.169, 7.696, 6.641], [6.127, 0.39, 8.206], [6.379, 5.91, 11.903], [3.378, 5.726, 12.364], [9.416, 6.224, 5.283], [9.2, 7.764, 5.778], [9.898, 3.356, 9.997], [2.722, 5.176, 10.984], [3.282, 7.332, 12.347], [0.892, 7.158, 10.523], [1.857, 8.269, 9.725], [8.571, 9.499, 8.731], [10.389, 3.931, 8.58], [4.753, 9.506, 12.324], [9.293, 0.954, 11.18], [6.584, 9.597, 10.37], [2.789, 7.079, 9.083], [9.625, 7.608, 13.682], [9.216, 4.729, 5.937], [3.746, 9.859, 6.404], [6.428, 7.874, 8.264], [5.076, 3.48, 5.775], [2.205, 9.547, 5.863], [0.645, 10.102, 5.707], [0.906, 2.618, 6.038], [0.977, 9.071, 8.675], [0.717, 1.18, 5.235], [4.938, 3.43, 10.135], [3.995, 2.358, 6.304], [5.842, 6.102, 6.342], [2.51, 2.918, 5.912], [4.596, 0.791, 8.687], [4.29, 0.928, 10.239], [0.59, 2.769, 7.658], [10.373, 3.712, 5.361], [2.792, 7.675, 15.128], [10.183, 8.895, 5.012], [7.392, 5.724, 13.18], [7.358, 9.605, 12.868], [8.656, 3.211, 12.402], [9.815, 4.68, 22.166], [1.301, 6.133, 20.108], [4.925, 4.768, 18.435], [4.847, 8.344, 19.464], [1.066, 0.546, 22.459], [6.315, 8.454, 23.556], [2.811, 3.207, 23.558], [6.315, 9.928, 22.166], [4.446, 0.671, 20.357], [2.98, 7.127, 19.799], [6.314, 1.955, 21.973], [2.334, 8.816, 18.809], [7.421, 7.866, 14.882], [4.563, 1.911, 23.931], [1.065, 1.916, 23.931], [7.666, 0.584, 20.226], [6.165, 1.861, 19.861], [9.814, 3.209, 23.558], [2.816, 9.93, 22.172], [9.207, 3.861, 19.955], [6.312, 3.206, 23.557], [3.223, 5.744, 18.193], [1.065, 7.164, 23.932], [9.818, 8.458, 23.56], [6.525, 7.056, 19.902], [2.815, 1.958, 21.972], [0.939, 9.481, 15.789], [4.564, 0.544, 22.458], [4.562, 5.792, 22.451], [7.549, 10.067, 15.075], [6.318, 7.204, 21.969], [6.698, 9.18, 16.786], [8.06, 1.911, 23.929], [7.857, 10.168, 18.333], [4.714, 5.935, 20.286], [2.793, 2.249, 19.883], [8.066, 7.161, 23.925], [1.064, 5.797, 22.455], [4.112, 10.001, 18.539], [1.061, 4.358, 23.984], [7.64, 8.268, 18.936], [1.249, 0.835, 20.297], [3.33, 1.418, 18.175], [4.563, 4.352, 23.979], [1.177, 5.091, 18.048], [4.375, 3.156, 14.597], [9.821, 1.96, 21.974], [2.815, 8.456, 23.558], [8.456, 3.161, 14.999], [4.576, 3.308, 19.761], [9.838, 9.859, 19.122], [5.954, 0.67, 18.22], [8.063, 4.353, 23.98], [9.168, 8.355, 16.966], [9.817, 9.93, 22.171], [8.017, 5.653, 20.395], [0.387, 2.804, 13.929], [6.314, 4.678, 22.166], [0.521, 8.862, 17.649], [9.634, 2.068, 19.131], [4.566, 7.159, 23.924], [2.813, 7.207, 21.971], [9.825, 7.21, 21.972], [8.249, 5.922, 15.823], [8.063, 5.792, 22.453], [0.865, 6.929, 17.212], [2.812, 4.68, 22.169], [8.064, 0.542, 22.458], [4.567, 9.601, 23.983], [8.063, 9.602, 23.983], [1.067, 9.606, 23.988], [2.547, 2.969, 13.862], [9.525, 9.645, 12.443], [5.644, 3.565, 17.019], [6.399, 2.923, 13.818], [4.448, 1.654, 16.223], [7.595, 7.539, 16.828], [2.663, 9.387, 15.173], [2.357, 9.671, 13.318], [0.834, 0.62, 17.683], [4.956, 5.277, 12.45], [6.49, 6.055, 18.008], [7.838, 4.105, 16.983], [3.921, 9.907, 16.511], [9.346, 0.128, 14.235], [8.579, 0.567, 16.673], [2.408, 1.381, 15.119], [5.791, 1.975, 12.131], [9.621, 4.698, 18.255], [1.426, 3.553, 19.395], [1.089, 6.27, 14.991], [0.147, 1.172, 15.65], [7.388, 3.381, 19.218]]}, "structure_after_r2SCAN": {"cell_angstrom": [10.5, 10.5, 29.0], "elements": "Si Si Si O O Si O Si O O O O O Si O Si O Si O O O Si O O Si O O O O O Si Si Si O Si Si O Si O O O O Si O Si O O O O O Si Si O O O Si Si O O O Si O O Si O O O O O O O O O O Hf O Hf Hf Hf O O Hf O O O O O O Hf Hf O Hf Hf O O Hf Hf O O Hf Hf Hf O O O Hf O Hf O Hf Hf O O O O O Hf O O Hf O O O O O O O O O O Hf O O O O O Hf O O Hf O O O Hf Sm O Sm Sm Ti Ti O O O O Sm O O O O O O O Sm Sm O", "tags": "011111111000010101011101111100100011001111100111110000000001000010010111211122221121122112212122121221212111221211121122111121211211222121222221111111111111111111111", "positions_angstrom": [[6.223, 4.49, 6.381], [6.446, 3.819, 9.544], [8.866, 2.404, 10.821], [3.246, 2.496, 12.02], [6.363, 0.98, 14.87], [1.901, 5.946, 9.831], [1.07, 4.987, 8.902], [9.596, 3.548, 13.655], [9.79, 5.138, 13.804], [4.187, 0.811, 5.73], [7.568, 8.087, 5.832], [6.368, 3.982, 7.908], [7.666, 4.291, 5.633], [3.301, 8.893, 12.152], [9.73, 7.758, 7.313], [4.591, 2.203, 11.164], [4.166, 2.169, 7.924], [6.283, 9.042, 11.838], [9.373, 4.705, 7.567], [7.515, 2.653, 9.927], [2.687, 9.238, 10.682], [0.195, 0.738, 19.07], [4.89, 8.663, 6.185], [1.364, 4.339, 16.131], [8.526, 6.487, 14.164], [6.865, 5.135, 10.473], [6.322, 7.44, 11.62], [2.551, 5.053, 13.486], [3.679, 10.112, 8.024], [10.27, 10.38, 7.04], [6.912, 9.467, 8.805], [9.988, 9.17, 8.054], [6.169, 7.696, 6.641], [6.127, 0.39, 8.206], [6.436, 5.876, 11.859], [3.441, 5.681, 12.293], [9.416, 6.224, 5.283], [9.2, 7.764, 5.778], [9.919, 3.352, 9.992], [2.794, 5.158, 10.897], [3.358, 7.283, 12.282], [0.982, 7.172, 10.523], [1.922, 8.267, 9.668], [8.571, 9.499, 8.731], [10.389, 3.931, 8.58], [4.809, 9.446, 12.37], [9.344, 0.907, 11.071], [6.564, 9.591, 10.358], [2.798, 7.064, 8.984], [9.702, 7.53, 13.65], [9.216, 4.729, 5.937], [3.746, 9.859, 6.404], [6.428, 7.874, 8.264], [5.076, 3.48, 5.775], [2.205, 9.547, 5.863], [0.645, 10.102, 5.707], [0.906, 2.618, 6.038], [0.977, 9.071, 8.675], [0.717, 1.18, 5.235], [4.991, 3.402, 10.122], [3.995, 2.358, 6.304], [5.842, 6.102, 6.342], [2.51, 2.918, 5.912], [4.596, 0.791, 8.687], [4.301, 0.9, 10.236], [0.59, 2.769, 7.658], [10.373, 3.712, 5.361], [2.964, 7.614, 15.062], [10.183, 8.895, 5.012], [7.422, 5.652, 13.151], [7.451, 9.544, 12.822], [8.686, 3.14, 12.328], [9.911, 4.599, 22.108], [1.403, 6.026, 20.073], [5.024, 4.689, 18.377], [4.934, 8.23, 19.402], [1.162, 0.464, 22.401], [6.411, 8.372, 23.498], [2.907, 3.126, 23.5], [6.411, 9.846, 22.108], [4.541, 0.569, 20.307], [3.067, 7.018, 19.739], [6.41, 1.874, 21.915], [2.416, 8.719, 18.784], [7.486, 7.767, 14.818], [4.659, 1.829, 23.873], [1.161, 1.834, 23.873], [7.769, 0.496, 20.165], [6.26, 1.757, 19.809], [9.91, 3.128, 23.5], [2.912, 9.849, 22.114], [9.313, 3.779, 19.961], [6.408, 3.125, 23.5], [3.312, 5.641, 18.117], [1.161, 7.082, 23.874], [9.914, 8.377, 23.502], [6.624, 6.96, 19.837], [2.911, 1.876, 21.914], [1.04, 9.352, 15.744], [4.66, 0.462, 22.4], [4.658, 5.711, 22.393], [7.645, 9.994, 14.993], [6.414, 7.123, 21.911], [6.784, 9.097, 16.694], [8.156, 1.83, 23.871], [7.943, 10.079, 18.264], [4.813, 5.828, 20.226], [2.892, 2.151, 19.834], [8.162, 7.08, 23.867], [1.16, 5.716, 22.397], [4.183, 9.877, 18.488], [1.157, 4.276, 23.926], [7.716, 8.178, 18.866], [1.319, 0.761, 20.246], [3.366, 1.27, 18.152], [4.659, 4.271, 23.921], [1.262, 4.992, 17.977], [4.419, 3.176, 14.568], [9.917, 1.879, 21.916], [2.911, 8.375, 23.5], [8.679, 3.028, 14.928], [4.672, 3.197, 19.663], [9.908, 9.787, 19.084], [6.036, 0.575, 18.168], [8.159, 4.272, 23.922], [9.242, 8.335, 16.911], [9.913, 9.849, 22.113], [8.114, 5.574, 20.348], [0.503, 2.763, 13.718], [6.41, 4.596, 22.108], [0.605, 8.793, 17.615], [9.732, 2.013, 19.036], [4.662, 7.078, 23.866], [2.909, 7.126, 21.913], [9.921, 7.128, 21.914], [8.414, 5.866, 15.767], [8.159, 5.711, 22.395], [0.954, 6.853, 17.211], [2.907, 4.599, 22.111], [8.16, 0.461, 22.4], [4.663, 9.519, 23.925], [8.159, 9.521, 23.926], [1.163, 9.525, 23.93], [2.619, 2.94, 13.807], [9.712, 9.558, 12.324], [5.759, 3.494, 16.968], [6.485, 2.986, 13.767], [4.551, 1.575, 16.18], [7.683, 7.461, 16.769], [2.749, 9.313, 15.109], [2.321, 9.559, 13.231], [0.916, 0.501, 17.642], [5.017, 5.23, 12.386], [6.586, 5.972, 17.95], [8.008, 3.952, 16.952], [3.991, 9.791, 16.468], [9.448, 0.027, 14.177], [8.612, 0.529, 16.621], [2.492, 1.315, 15.018], [5.853, 1.913, 12.089], [9.735, 4.654, 18.289], [1.551, 3.453, 19.306], [1.1, 6.308, 14.916], [0.194, 1.196, 15.598], [7.494, 3.288, 19.238]]}, "notes_on_the_results": {"known_limit": "Where our DFT code holds a lanthanide's 4f shell in the core, it uses pslibrary's PAW files with an added f projector. That projector was set by agreement with VASP, so a repeat in VASP isn't wholly independent. "}, "run_times": ["melt and quench of 2 cells with the learned potential PET-MAD, 64 runs (165 atoms): 2,816 to 5,030 s each on 4 vCPUs (AMD EPYC, Intel Xeon).", "r²SCAN relaxation in our DFT code, 128 runs (165 atoms): 167 to 1,316 s each on 16 vCPUs (AMD EPYC, Intel Xeon).", "HSE06 single point in our DFT code, 4 runs (165 atoms): 504 to 948 s each on 16 vCPUs (AMD EPYC, Intel Xeon)."]}